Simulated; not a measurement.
{"formula": "RbMnF3", "space_group": "Pm-3m", "property": "magnetic ground state among collinear orders", "method": {"name": "r²SCAN+U (U = 1.7 eV on Mn)", "program": "dft", "known_error": "On oxides and halides with a U in our tests, it told rightly whether a magnet has a net moment or is an antiferromagnet in 158 of 184, missed measured ordered moments by 0.3 μB on average, and gave an order to 10 of 11 that really have none. Its competing phases and elements may have used one too. Put on one zero, their energies agreed within 0.13 meV per atom in nine of ten, but about one magnetic run in fifty ended in another state."}, "notes": ["The moments are spins alone, and a site's is that within a sphere whose radius is about 0.4 of its atom's shortest bond.", "In our tests on five chlorides and bromides, the gap in r²SCAN with a U was up to 1.5 eV too narrow. We have tested no fluoride, whose gap may be several eV too narrow."], "caution": "Some of these results are doubtful; see the notes after them.", "values": {"magnetic_order": "antiferromagnetic", "kind_of_order_is_decided_in_this_method": true, "net_moment_μB_per_formula_unit": 0.0, "site_moments_μB": {"Mn": [4.26, -4.26]}, "list_of_orders": [{"order": "the ground state's order (spins opposed in all of the Mn–Mn pairs at 4.24 Å)", "energy_meV_per_magnetic_atom": -29}, {"order": "spins opposed in 2/3 of the Mn–Mn pairs at 4.24 Å", "energy_meV_per_magnetic_atom": -19.9}, {"order": "spins opposed in 1/3 of the Mn–Mn pairs at 4.24 Å", "energy_meV_per_magnetic_atom": -10.4}, {"order": "parallel spins", "energy_meV_per_magnetic_atom": 0}]}, "structure": {"cell": {"a": 4.244}, "sites": [["Rb", "1a", 0, 0, 0], ["Mn", "1b", 0.5, 0.5, 0.5], ["F", "3c", 0, 0.5, 0.5]], "relaxed_in": "r²SCAN+U (U = 1.7 eV on Mn)", "starting_structure": "a calculated one from the Materials Project"}, "measured": ["The measured magnetic order is antiferromagnetic, in a G-type pattern, at low temperature (quoted by Windsor and Stevenson, Proceedings of the Physical Society, 1966).", "A real order can be non-collinear, or repeat over a longer distance than any of the few arrangements that are calculated."], "ground_state": {"method": "r²SCAN+U", "program": "dft", "energy_above_hull_meV_per_atom": 0}, "notes_on_the_results": {"notes": ["By their coarse meshes of k-points, the list's energies can be several meV off.", "Spins are opposed in all of the Mn–Mn pairs at 4.24 Å and in none at 6.00 Å. The spins form alternating (111) layers, 2.5 Å apart. The pairs that F bridges at over 140° are Mn–F–Mn at 4.24 Å (180°), all opposed.", "This is the lowest state found from four collinear starts. The list's distances and energies, per Mn, are from rougher runs with fewer k-points, on the structure relaxed from parallel spins. With the full k-points, and relaxed only where that promised a gain, this state lies 29 meV per Mn below parallel spins. Relaxing this order promised next to no gain, so its structure is the one to which the parallel start relaxed."]}}